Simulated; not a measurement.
{"formula": "MoIr2Zn2", "space_group": "Cmmm", "property": "relaxed structure and formation energy", "method": {"name": "r²SCAN", "program": "dft", "known_error": "On alloys and other crystals with few anions or none in our tests, it missed measured formation enthalpies by 0.05 eV per atom and volumes by 1.5% on average. Its competing phases and elements may have used any of our builds. Put on one zero, their energies agreed within 0.13 meV per atom in nine of ten, but about one magnetic run in fifty ended in another state."}, "notes": ["A learned potential took the relaxation's first steps, and DFT finished it. No distortion of lower symmetry was looked for, except any that an order of spins or orbitals brings, so the crystal may be unstable against one.", "The values with spin–orbit coupling rest on a further run, with no atom moved. All the others leave it out.", "The hull is built from a list of measured and predicted phases of these elements, in the same method. Most of those were relaxed by a learned potential and then loosely by DFT, which in a few left the potential's cell as it was.", "In our tests the cohesive energies of 22 transition metals missed by 0.4 eV per atom on average, and a compound carries its elements' errors in proportion.", "The states at the Fermi level are averaged over about 0.1 eV.", "The formation energy is relative to bcc Mo, fcc Ir and hcp Zn.", "Our list of phases has no other structure of this formula, so none was compared."], "caution": "Some of these results are doubtful; see the notes after them.", "structure": {"cell": {"a": 2.794, "b": 18.752, "c": 2.825}, "sites": [["Mo", "2a", 0, 0, 0], ["Ir", "4j", 0, 0.4029, 0.5], ["Zn", "4i", 0, 0.1903, 0]], "relaxed_in": "r²SCAN", "before_relaxation": {"source": "a calculated one from the Alexandria database", "space_group": "Cmmm", "cell": {"a": 2.812, "b": 19.099, "c": 2.841}, "sites": [["Mo", "2a", 0, 0, 0], ["Ir", "4j", 0, 0.404, 0.5], ["Zn", "4i", 0, 0.1902, 0]]}}, "values": {"formation_energy_eV_per_atom": -0.248, "energy_above_hull_meV_per_atom": 73, "cohesive_energy_eV_per_atom": 4.81, "band_gap_eV": 0.0, "states_at_fermi_level_per_eV_per_atom": 0.44, "unenhanced_sommerfeld_coefficient_mJ_per_K2_per_mol_of_atoms": 1.03, "density_g_per_cm3": 13.72, "volume_Å3_per_atom": 14.8, "magnetic_order": "none", "formation_energy_with_spin_orbit_eV_per_atom": -0.239, "band_gap_with_spin_orbit_eV": 0.0, "states_at_fermi_level_with_spin_orbit_per_eV_per_atom": 0.44, "dimensions_of_bonding": 3, "is_polar": false, "nearest_neighbours_Å": {"Zn–Zn": 2.64, "Ir–Zn": 2.65, "Mo–Ir": 2.69}, "neighbours": {"Mo": "8 Ir at 2.69 Å and 4 Mo (2 at 2.79 and 2 at 2.82 Å) [cuboctahedron]", "Ir": "4 Zn at 2.65 Å, 4 Mo at 2.69 Å and 4 Ir (2 at 2.79 and 2 at 2.82 Å) [cuboctahedron]", "Zn": "6 Zn (2 at 2.64, 2 at 2.79 and 2 at 2.82 Å) and 4 Ir at 2.65 Å"}, "shortest_distances_of_other_pairs_Å": {"Mo–Zn": 3.57}, "lowest_mixture_of_other_formulas": [{"formula": "Ir4Zn9", "space_group": "I4/mmm", "share_of_atoms": 0.578, "formation_energy_eV_per_atom": -0.305, "structure_is_from": "our own calculations"}, {"formula": "MoIr", "space_group": "Pmma", "share_of_atoms": 0.356, "formation_energy_eV_per_atom": -0.34, "structure_is_from": "the Materials Project"}, {"formula": "MoIr2", "space_group": "Pnma", "share_of_atoms": 0.067, "formation_energy_eV_per_atom": -0.361, "structure_is_from": "Alexandria"}], "energy_above_that_mixture_meV_per_atom": 73}, "notes_on_the_results": {"notes": ["In a separate calculation of its elastic constants at 0 K, a strain lowered the structure's energy, so it came out mechanically unstable. These values are for it undistorted.", "No lower state came from starting with parallel or opposed spins."]}, "run_times": {"relaxation_and_ground_state": ["The learned potential PET-MAD, first guess at the structure, which DFT may not use (5 atoms): 14 s on 4 vCPUs (AMD EPYC).", "r²SCAN single point, 10 runs: from 8 s (5 atoms, 140 k-points, spin-polarised) to 41 s (10 atoms, 320 k-points, spin-polarised, light settings) on 4 vCPUs, summing to 2.9 min.", "r²SCAN single point, 2 runs (10 atoms, spin-polarised, light settings): 10 s (280 k-points) and 13 s (400 k-points) on 16 vCPUs (AMD EPYC).", "r²SCAN relaxation (5 atoms, 630 k-points, 7 steps): 24 s on 4 vCPUs (AMD EPYC).", "r²SCAN single point with band energies (5 atoms, 630 k-points, bands at 529 k-points): 16 s on 4 vCPUs (AMD EPYC).", "r²SCAN single point with density of states (5 atoms, 432 k-points, 3,456-point k-mesh for the density of states): 13 s on 4 vCPUs (AMD EPYC).", "r²SCAN+SOC single point with density of states (5 atoms, 432 k-points, 3,456-point k-mesh for the density of states): 23 s on 16 vCPUs (AMD EPYC).", "Together these used 28 vCPU-minutes."]}}